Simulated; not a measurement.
{"formula": "In4AsP3", "space_group": "P-43m", "property": "point defect", "of": {"defect": "interstitial H"}, "method": {"name": "r²SCAN+rVV10 supercell at one k-point, searched from several starting structures in PBEsol, corrected for its size, and set against HSE06's band edges, with the energies of the states that are stable or nearly so from a larger supercell of 96 atoms", "program": "VASP 6.6.1, with our DFT code for the band edges and the permittivity, and pydefect 0.10.1 for the correction", "known_error": "Hydrogen's levels were 0.07 eV from measured ones on average in eight semiconductors; formation energies were 0.5 eV off for Schottky and Frenkel pairs, nearly all in halides, and a like calculation of neutral oxygen vacancies was 0.8 eV off; those tests had no larger supercell."}, "notes": ["Charges from +3 to −1 were calculated, in a supercell of 48 atoms whose images lie 10.3 Å apart. There, at one mean-value k-point, away from Γ, VASP relaxed 21 defect structures with PBEsol, and then, with r²SCAN+rVV10, the best at each charge that the defect held. A relaxation stops, often at its first step in the second functional, once it is predicted to gain under 4 meV more in the first or 8 meV in the second, and that gain is counted. One that runs out of steps may have up to 50 meV left. The size correction (after Kumagai and Oba) uses a static permittivity of 13.1.", "H₂ is taken as no richer than at 1000 K and 1 bar, and all else is at 0 K."], "caution": "Some of these results are doubtful; see the notes after them.", "structure": {"cell": {"a": 5.934}, "sites": [["In", "4e", 0.2539, 0.2539, 0.2539], ["As", "1a", 0, 0, 0], ["P", "3c", 0, 0.5, 0.5]], "relaxed_in": "r²SCAN+rVV10", "starting_structure": "an ordered model of a disordered alloy, made by putting other elements into a structure from the Materials Project or the Crystallography Open Database and relaxing it with the learned potential PET-OMat"}, "values": {"host_band_gap_eV": 1.14, "stable_charges": [1, -1], "further_charges_may_be_stable": true, "transition_levels": [{"charges": "+1/-1", "above_valence_band_eV": 1.04, "below_conduction_band_eV": 0.1}], "formation_energy_with_fermi_level_at_valence_band_top_eV": {"+1": 0.9, "-1": 2.97}, "formation_energy_with_fermi_level_in_mid_gap_eV": 1.47, "growth_for_these_energies": {"favours_the_defect": "most", "chemical_potentials_from_elements_at_0_K_eV": {"H": -0.71}, "in_equilibrium_with": ["H₂ gas at 1000 K and 1 bar"]}}, "ground_state": {"method": "r²SCAN+rVV10", "program": "our DFT code", "energy_above_hull_meV_per_atom": 4, "magnetic_order": "none"}, "notes_on_the_results": {"notes": ["Aligned by the mean electrostatic potential, HSE06's valence-band top lies 0.21 eV below r²SCAN+rVV10's, and its conduction-band bottom 0.13 eV above r²SCAN+rVV10's, whose gap is 0.81 eV with the supercell's settings. Unless it is said below, a deep level stays put while those edges move, so its depth changes by that edge's shift.", "With r²SCAN+rVV10, VASP also relaxed the states that are stable or nearly so in a larger supercell, of 96 atoms whose images lie 14.5 Å apart, and corrected them likewise. That changed their energies by −0.04 eV at +1, −0.02 eV at 0 and −0.05 eV at −1. The results include those changes, while the structures and any other state's energy are the first cell's. Counting from the valence-band top, the first cell alone gave (+1/−1) at 1.04 eV.", "The level (+1/−1) takes more than one electron at once, but there the charge 0 lies 0.10 eV higher by a hydrogen-like estimate, so near that a negative U isn't shown.", "At a charge of +1, it has 1 P at 1.40 Å. At a charge of −1, it has 4 In at 2.15 to 2.58 Å.", "The level (+1/−1) lies so near the conduction-band bottom that the charge −1 may not be stable. Only its likeliest places were calculated, so a lower one may have been missed. Only the nearest neighbours are listed, so longer bonds may be left out.", "The remaining notes are on the crystal's structure and ground state.", "At its size, the gap in r²SCAN+rVV10 is typically 20 to 40% too narrow, by our tests, and can be under half the real one."]}, "run_times": {"this_property": ["Our DFT code, r²SCAN single point, 2 runs (8 atoms): 5 s (54 k-points) and 9 s (256 k-points) on 4 vCPUs (AMD EPYC).", "Our DFT code, r²SCAN single point with band energies, 3 runs (8 atoms): from 7 s (108 k-points, bands at 3 k-points) to 14 s (108 k-points, bands at 51 k-points) on 4 vCPUs (AMD EPYC), summing to 28 s.", "Our DFT code, HSE06 single point (8 atoms, 5×5×5 k-mesh): 20 s on 16 vCPUs (AMD EPYC).", "Our DFT code, r²SCAN DFPT Γ-point phonons, permittivity and Born charges with their ground state (8 atoms, 108 k-points, 108-point k-mesh for the density and further k-points of its own for the field's response): 34 s on 16 vCPUs (AMD EPYC).", "pydefect, finite-size charge corrections, 23 runs: 2 to 4 s each on 4 vCPUs, summing to 57 s.", "Its runs, timed or not, include those on the perfect crystal, and any on an element, but not those behind its hull of competing phases."]}}